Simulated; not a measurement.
{"formula": "CuZn4", "space_group": "I4/m", "property": "Bader charges", "method": {"name": "r²SCAN, with Bader's analysis of the density", "program": "our DFT code", "known_error": "In our tests on over 100 crystals, our DFT code's and VASP's mean charges of an element differed by 0.01 e in the median, and by about 0.3 e at most, in perchlorates, where our DFT code's match a calculation with all the electrons."}, "notes": ["A Bader charge is not an oxidation state: in a salt it's usually smaller, and in an alloy it also counts how the atoms share the space.", "Our own script averages the atoms' charges, and gives any maximum of the density on a bond between two like atoms of a non-metal or metalloid to those atoms.", "Electrons between the atoms, as in an electride, count as an atom's unless the density has a maximum there."], "structure": {"cell": {"a": 5.943, "c": 3.763}, "sites": [["Cu", "2a", 0, 0, 0], ["Zn", "8h", 0.2028, 0.3988, 0]], "relaxed_in": "r²SCAN", "starting_structure": "a calculated one from the Alexandria database"}, "values": {"mean_charges_e": {"Cu": -0.19, "Zn": 0.05}, "mean_basin_volumes_Å3": {"Cu": 13.3, "Zn": 13.3}}, "ground_state": {"method": "r²SCAN", "program": "our DFT code", "energy_above_hull_meV_per_atom": 46, "magnetic_order": "none"}, "run_times": {"this_property": ["Our DFT code, r²SCAN single point with Bader charges (5 atoms, 1,296 k-points): 17 s on 4 vCPUs (AMD EPYC)."]}}